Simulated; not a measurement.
{"property": "XPS core-level shifts at a defect", "host": "orthorhombic Si₂N₂O", "formula": "Si2N2O", "space_group": "Cmc2_1", "defect": "B on a site of Si next to a vacancy of O", "symbol": "B_Si–v_O(-1)", "charge": -1, "series": ["Core-level shifts of B in orthorhombic Si₂N₂O", "Core-level shifts of the host's atoms around a guest on a site of Si next to a vacancy of O in orthorhombic Si₂N₂O"], "method": "Every value is calculated by DFT, and not measured, in the plane-wave PAW program VASP 6.6.1. The cell has 160 sites, on a lattice from r²SCAN in our DFT code, with one mean-value k-point, a cutoff of 410 eV and the PAW files B_GW, N, O and Si_GW. The start is the lowest state of this charge in an earlier search of many sites, shapes and spins, in r²SCAN and HSE06. Its relaxation is in the meta-GGA r²SCAN, as a closed shell. That state's bonds, charges and core levels are used to choose at most three atoms, within 5.5 Å of the defect. On that structure, r²SCAN, the screened hybrid HSE06 and the GGA PBEsol give each one's binding energy as the difference of two total energies (ΔSCF), without and with a whole core hole. Its electron leaves the cell, the valence electrons relax, and the atoms and the other core electrons are held. The hole has no spin, and there is no spin–orbit coupling. Such an energy holds a constant of the PAW file, so only its shift is given, from a reference in the same supercell. Our own code aligns each cell with the perfect one by its far atoms' core levels, and takes out the potential of a charged defect's images, as Kumagai and Oba's point charges (Phys. Rev. B 89, 195205) in the crystal's calculated static permittivity. Bader charges are from critic2, with the smooth valence density summed in the whole density's basins, so they can differ from all-electron ones. The warm-ups start from neutral atoms' density, which in a charged cell draws a harmless warning from VASP's mixer (BRMIX).", "definitions": "A positive shift is to a higher binding energy. It's that between two peaks of one sample, with one Fermi level, in the limit of few defects. A defect that moves the Fermi level also moves all the peaks together, which isn't counted. A charged defect's own potential is counted, with no screening by free carriers or by a nearby defect of the other sign. The initial-state part is from the Kohn–Sham core level in the ground state, and the screening part is the rest, which is negative where the electrons screen the hole better than at the reference. The final state is the one that an SCF with a closed shell reached, and there are no satellites, widths or intensities. Few atoms lie beside a dilute defect, so a shift doesn't show that its peak could be seen. A small v is a vacancy.", "lab_check": "This method missed its lab check, whose mark was a mean miss of 25%. On 36 shifts of a host's atom with one or two known bonds changed, r²SCAN's mean miss was 0.63 eV, or 56% of the measured shifts' mean size (59% in HSE06 and 52% in PBEsol). Of the 34 that were measured at 0.3 eV or more, it gave 33 the right sign and 1 almost no shift, but it gave the smaller shift of Si–H in silicon the wrong sign. All are lines of O, C, Si, Ge or As, so no metal's line was checked, and none was measured at a lone defect in a bulk crystal. They are of the same bond at a surface, at an interface or in a film, where its strain, screening and charge differ. Our shift was too large in 13 of the 14 where our defect was charged (mostly O–H), and too small in 15 of the 22 where it was neutral. On 6 shifts between two forms of a guest, mostly in heavily doped or implanted samples, r²SCAN's mean miss was 2.55 eV (89%), with every sign right. Most of that miss is from two shifts in SiO₂ between forms of opposite charge, which it made about 2.5 times too large.", "known_error": "In our tests in r²SCAN, a cell about twice as large moved 35 shifts at 16 charged defects by a mean 0.02 eV (1.5% of their mean size) and at most 0.08, and 12 shifts at 6 neutral ones by a mean 0.04 eV (6%) and at most 0.15, at a deep defect in silicon. A cutoff of 600 eV with harder PAW files for the light elements moved 20 shifts by a mean 0.01 eV (0.7%). Like atoms' core levels in the perfect cells differ by up to 0.04 eV, and mostly by under 0.01, so a shift of under 0.1 eV means little. Searching 61 defects again, with three times the random moves, found a lower state at 7 of their 183 stable charges (4%).", "notes": ["Any electrons in the empty site are counted in its neighbours' Bader charges, and can be shared out unevenly among like atoms, so only their sum is reliable.", "In our test on one pair of gas molecules, the frozen core of this PAW file for B made the B 1s shift 7% larger than all-electron ΔSCF's in PySCF.", "In our tests on a few gas molecules, the frozen core of this PAW file for Si made Si 2p shifts about 10% larger than all-electron ΔSCF's in PySCF with bonds to F or Cl, and about 20% with bonds to O."], "lines": [{"line": "B 1s", "atom": "B1", "which": "the defect's own B", "neighbours_in_r²SCAN": "3 N at 1.49 to 1.50 Å", "Bader_charge_in_r²SCAN_e": 2.21, "against": "the line of B_Si(-1) in the same crystal", "shift_eV": {"r²SCAN": -0.45, "HSE06": -0.32, "PBEsol": -0.52}, "agreement_between_methods": "The three methods agree on the sign. They span 0.20 eV, or 47% of their mean size.", "parts_in_r²SCAN_eV": {"initial_state": 0.02, "screening": -0.47}, "alignment_and_images_included_in_r²SCAN_eV": -0.02, "reference_sites_in_r²SCAN": [{"neighbours": "1 O at 1.48 Å and 3 N at 1.60 to 1.61 Å", "Bader_charge_e": 2.29}]}, {"line": "N 1s", "atom": "N5", "which": "the N whose bonds the defect changes most, or one of several such, which is on or near a site of its own, 1.5 Å from the nearest part of the defect", "neighbours_in_r²SCAN": "1 B at 1.50 Å and 2 Si at 1.73 Å", "Bader_charge_in_r²SCAN_e": -2.29, "against": "the line of N in the perfect crystal", "shift_eV": {"r²SCAN": -0.6, "HSE06": -0.59, "PBEsol": -0.6}, "agreement_between_methods": "The three methods agree on the sign. They span 0.01 eV, or 2% of their mean size.", "parts_in_r²SCAN_eV": {"initial_state": -0.5, "screening": -0.1}, "alignment_and_images_included_in_r²SCAN_eV": -0.61, "reference_sites_in_r²SCAN": [{"neighbours": "3 Si at 1.72 to 1.73 Å", "Bader_charge_e": -2.31}]}, {"line": "Si 2p", "atom": "Si2", "which": "the Si whose bonds the defect changes most, or one of several such, which is on or near a site of its own, 1.3 Å from the nearest part of the defect", "neighbours_in_r²SCAN": "3 N at 1.84 to 1.86 Å", "Bader_charge_in_r²SCAN_e": 1.66, "against": "the line of Si in the perfect crystal", "shift_eV": {"r²SCAN": -2.76, "HSE06": -2.73, "PBEsol": -2.52}, "agreement_between_methods": "The three methods agree on the sign. They span 0.24 eV, or 9% of their mean size.", "parts_in_r²SCAN_eV": {"initial_state": -2.31, "screening": -0.45}, "alignment_and_images_included_in_r²SCAN_eV": -0.61, "reference_sites_in_r²SCAN": [{"neighbours": "1 O at 1.63 Å and 3 N at 1.72 to 1.73 Å", "Bader_charge_e": 3.13}]}], "structure_in_r²SCAN": {"shape": "One B lies 0.51 Å from a 4-fold site of Si, with 3 N at 1.49 to 1.50 Å. A 2-fold site of O is empty, 2.14 Å from the B.", "largest_force_eV_per_Å": 0.03, "triplet_above_the_closed_shell_at_this_structure_and_k_point_eV": 3.2, "nearest_and_most_shifted_atoms": {"columns": "atom, x, y and z (Å from the defect's middle), Bader charge (e), and initial-state shift (eV; B 1s, N 1s and Si 2p) from its own site in the perfect crystal, or for one of the defect's own atoms from its reference", "rows": ["B1 -1.037 -0.216 -0.140 +2.21 +0.02", "Si2 2.263 -0.039 -0.078 +1.66 -2.31", "N3 -1.452 1.014 0.586 -2.28 -0.36", "N4 -1.017 -0.283 -1.627 -2.28 -0.50", "N5 -1.009 -1.516 0.599 -2.29 -0.50", "N6 2.970 -1.610 0.630 -2.30 -1.25", "N7 3.542 1.117 0.633 -2.30 -1.19", "N8 2.942 -0.249 -1.781 -2.30 -1.20", "Si9 -1.853 -2.846 -0.110 +3.12 -0.55", "Si10 -1.833 0.969 -2.501 +3.12 -0.53", "Si11 -1.817 0.951 2.279 +3.12 -0.49", "Si12 -0.555 -1.741 -2.458 +3.12 -0.55", "Si13 -0.547 -1.719 2.255 +3.12 -0.54", "Si14 -1.796 2.572 -0.117 +3.12 -0.44", "N15 -1.458 2.492 -1.792 -2.31 -0.56", "N16 -0.901 -0.252 3.077 -2.31 -0.61", "Si17 2.594 -1.758 2.273 +3.12 -0.82", "Si18 2.596 -1.741 -2.518 +3.12 -0.81", "Si19 3.899 2.610 -0.098 +3.12 -0.78", "Si20 3.881 -2.831 -0.111 +3.12 -0.78"]}, "references": {"B_Si(-1)": "One B lies on a 4-fold site of Si, with 1 O at 1.48 Å and 3 N at 1.60 to 1.61 Å."}, "primitive_cell_Å": ["0.0000 0.0000 4.8559", "4.4423 2.7505 0.0000", "-4.4423 2.7505 0.0000"], "supercell_matrix": [[-2, 2, 1], [-2, -2, -1], [0, -2, 1]], "nearest_image_Å": 13.5}, "run_times": ["r²SCAN relaxation in VASP, with core levels and a triplet's single point, 2 runs (159 to 160 atoms): 860 to 1,324 s each on 16 vCPUs (AMD EPYC, Intel Xeon).", "r²SCAN relaxation of the perfect cell in VASP, with core levels (160 atoms): 292 s on 16 vCPUs (AMD EPYC).", "r²SCAN single point in VASP, and its Bader charges in critic2, 3 runs (159 to 160 atoms): 252 to 437 s each on 16 vCPUs (AMD EPYC).", "r²SCAN single points without a core hole and with each, in VASP, from a semilocal warm-up, 4 runs (159 to 160 atoms): 329 to 857 s each on 16 vCPUs (AMD EPYC, Intel Xeon).", "HSE06 single point without a core hole, in VASP, from a semilocal warm-up, 3 runs (159 to 160 atoms): 802 to 1,274 s each on 16 vCPUs (AMD EPYC).", "HSE06 single point with a core hole, in VASP, from a semilocal warm-up, 6 runs (159 to 160 atoms): 698 to 1,011 s each on 16 vCPUs (AMD EPYC, Intel Xeon).", "PBEsol single points without a core hole and with each, in VASP, from a semilocal warm-up, 4 runs (159 to 160 atoms): 149 to 423 s each on 16 vCPUs (AMD EPYC, Intel Xeon).", "PBEsol single point without a core hole, in VASP, from a semilocal warm-up (160 atoms): 70 s on 16 vCPUs (AMD EPYC)."]}